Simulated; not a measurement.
{"material": "amorphous Si₄₇B₂₉Al₁₆Ge₈ oxide", "family": "silicate glasses and oxynitrides", "design": {"base": "Si", "second": "Al", "second_percent": 16, "third": "Ge", "third_percent": 8, "fourth": "B", "fourth_percent": 29, "nitrogen": 0}, "nominal_atomic_percent": {"Al": 5.77, "B": 10.45, "Ge": 2.88, "O": 63.96, "Si": 16.94}, "method": "One cell of this glass, which learned potentials quenched from the melt and DFT then relaxed. One cell's values scatter about the glass's. Springs kept the hot anions from pairing. So fast a quench leaves more disorder than a real glass has, and the composition may really crystallise or unmix. VASP then calculated the cells in r²SCAN+rVV10 at one k-point, without spin. A cell counts as relaxed if no force is over 0.15 eV/Å. A learned potential proposes how the ions follow a strain or a field, and directions in which it slides are pinned. That can leave one cell's modulus a fifth too high. The moduli are Voigt's averages, an upper bound. Neighbours are counted within 1.32 times the cation's usual distance to its three nearest anions, and their means are over the cations. The mean bond length averages each kind of bond's median. The formation energy is from the elements' crystals and molecules, whose runs had their own cutoff and k-meshes, with no correction. The electrons' responses are plain r²SCAN's. The spectrum is of independent electrons on a finer mesh, with the empty bands raised by HSE06's shift. Tauc's line is fitted where α is 30,000 to 200,000 per cm, and no gap is given where it ends well below the cells' lowest transitions. The index is at 633 nm, from ε∞ in a finite field, with that spectrum's dispersion.", "check_against_measurements": {"summary": "Against measurements on dense films and bulk glasses of oxides and oxynitrides, this method's mean error, and its root-mean-square error in a change, were: density 1% low and 5% (45 cases); Young's modulus 18% low and 21% (29 cases); index 1% high and 3% (34 cases); dielectric constant κ 3% low and 37% (76 cases); Tauc gap 13% low and 23% (31 cases, and 1 with no value). Over amorphous materials of all sorts, they were 1% high and 2% for 50 bond lengths, and 1% high and 13% for 53 coordination numbers. No formation energy or thermal conductivity was compared.", "properties": {"density": {"bar": "met", "least_change_taken_as_resolved": "12%"}, "Young's modulus": {"bar": "missed, with an error in a change of 21% (23% among films), against a bar of 11% and 64% for predicting no change", "least_change_taken_as_resolved": "26%"}, "refractive index": {"bar": "missed, with an error in a change of 4.1% among films, against a bar of 3.5% and 19% for predicting no change", "least_change_taken_as_resolved": "7%"}, "dielectric constant κ": {"bar": "missed, with an error in a change of 37% (45% among films), against a bar of 15% and 90% for predicting no change", "least_change_taken_as_resolved": "57%"}, "Tauc gap": {"bar": "missed, with an error in a change of 23%, against a bar of 9% and 39% for predicting no change", "least_change_taken_as_resolved": "26%"}, "mean bond length": {"bar": "missed, with an error in a change of 2.7% among films, against a bar of 2% and 22% for predicting no change", "least_change_taken_as_resolved": "4%"}, "mean coordination number": {"bar": "missed, with an error in a change of 13% (15% among films), against a bar of 10% and 69% for predicting no change", "least_change_taken_as_resolved": "17%"}}}, "atoms_in_the_cell": {"Al": 6, "B": 10, "Ge": 3, "O": 64, "Si": 17}, "density_g_per_cm3": 2.356, "youngs_modulus_gpa": 57.757, "mean_coordination": 3.75, "mean_bond_length_angstrom": 1.596, "formation_energy_ev_per_atom": -2.782, "static_dielectric_constant": 4.576, "refractive_index": 1.498, "tauc_gap_ev": 6.429, "bulk_modulus_gpa": 33.426, "shear_modulus_gpa": 23.827, "electronic_dielectric_constant": 2.218, "hse06_gap_between_levels_at_gamma_ev": 6.12, "failures": [], "structure_from_the_learned_potential": {"cubic_cell_side_angstrom": 11.216, "positions_angstrom": {"Al": [[10.043, 10.969, 8.978], [3.451, 7.689, 5.002], [3.831, 4.77, 5.676], [2.31, 1.623, 6.674], [4.072, 0.751, 9.615], [3.234, 6.935, 8.003]], "B": [[9.858, 7.194, 9.88], [1.045, 3.896, 10.26], [9.251, 1.642, 1.417], [5.549, 0.971, 3.916], [6.729, 4.535, 5.766], [0.405, 7.715, 4.614], [0.082, 10.979, 6.368], [5.324, 1.268, 0.817], [3.886, 2.886, 7.932], [4.452, 4.623, 9.427]], "Ge": [[8.136, 2.92, 7.648], [6.766, 9.95, 5.504], [2.317, 10.093, 5.232]], "O": [[2.835, 4.418, 4.311], [4.722, 3.349, 8.869], [9.521, 5.517, 3.108], [4.424, 1.072, 3.095], [3.369, 3.43, 6.813], [0.781, 2.322, 6.546], [6.448, 10.115, 7.202], [7.843, 4.95, 5.054], [3.753, 9.285, 5.699], [0.831, 4.494, 2.552], [8.966, 2.541, 0.445], [9.497, 2.867, 6.609], [11.004, 10.806, 5.035], [8.207, 10.429, 9.207], [0.083, 4.776, 7.21], [1.838, 8.419, 10.648], [6.568, 9.093, 10.808], [8.846, 9.823, 0.495], [10.895, 3.972, 4.769], [5.502, 4.751, 5.293], [0.528, 6.433, 4.236], [3.326, 3.768, 1.788], [6.878, 3.908, 6.992], [8.489, 10.138, 5.377], [3.344, 1.605, 8.182], [1.5, 10.975, 6.596], [3.244, 1.106, 5.331], [4.424, 7.306, 3.631], [3.743, 8.362, 8.838], [5.532, 11.154, 0.864], [1.38, 4.956, 9.492], [6.004, 8.902, 2.207], [8.645, 7.854, 9.788], [4.35, 4.55, 10.799], [7.603, 1.248, 7.645], [10.897, 9.747, 9.795], [9.515, 9.989, 2.984], [3.025, 10.682, 9.919], [4.215, 1.791, 0.016], [5.784, 11.052, 4.591], [6.397, 2.037, 3.934], [10.239, 6.352, 8.892], [7.053, 6.641, 3.062], [5.72, 0.372, 9.279], [4.147, 8.933, 0.29], [1.637, 8.362, 4.842], [4.207, 5.652, 8.665], [10.109, 1.331, 9.573], [6.442, 8.392, 4.845], [2.053, 3.1, 10.778], [3.495, 6.455, 6.235], [7.36, 4.127, 2.581], [8.465, 1.666, 2.528], [10.672, 7.427, 10.955], [1.955, 2.155, 3.193], [1.48, 6.943, 7.94], [2.246, 10.761, 3.611], [8.563, 3.45, 9.257], [10.959, 3.629, 10.479], [0.167, 9.529, 1.168], [10.219, 0.691, 1.287], [10.41, 10.969, 7.318], [10.416, 8.315, 4.782], [6.133, 2.227, 1.301]], "Si": [[10.94, 3.496, 6.308], [3.222, 9.099, 10.157], [5.945, 7.784, 3.406], [5.545, 9.508, 0.782], [10.021, 10.315, 1.502], [3.495, 3.362, 0.258], [6.918, 11.186, 8.321], [10.995, 5.111, 3.647], [7.104, 2.561, 2.57], [8.101, 9.23, 10.421], [0.328, 8.809, 10.924], [9.668, 2.71, 10.204], [7.934, 5.349, 3.477], [9.807, 9.812, 4.541], [0.48, 5.799, 8.391], [2.938, 1.019, 3.746], [2.231, 3.762, 2.997]]}}, "structure_relaxed_by_dft": {"cubic_cell_side_angstrom": 11.192, "positions_angstrom": {"Al": [[10.017, 10.944, 8.961], [3.438, 7.672, 4.985], [3.829, 4.764, 5.662], [2.317, 1.614, 6.662], [4.056, 0.746, 9.606], [3.23, 6.925, 7.972]], "B": [[9.826, 7.17, 9.85], [1.049, 3.894, 10.225], [9.243, 1.637, 1.44], [5.52, 0.974, 3.904], [6.725, 4.546, 5.757], [0.403, 7.696, 4.641], [0.077, 10.973, 6.354], [5.317, 1.264, 0.821], [3.901, 2.874, 7.909], [4.457, 4.619, 9.401]], "Ge": [[8.12, 2.915, 7.635], [6.73, 9.928, 5.493], [2.324, 10.076, 5.224]], "O": [[2.829, 4.402, 4.306], [4.735, 3.335, 8.851], [9.514, 5.521, 3.091], [4.4, 1.076, 3.067], [3.379, 3.412, 6.788], [0.785, 2.309, 6.536], [6.419, 10.096, 7.195], [7.843, 4.963, 5.045], [3.766, 9.262, 5.688], [0.844, 4.511, 2.529], [8.959, 2.542, 0.467], [9.473, 2.846, 6.584], [10.973, 10.809, 5.016], [8.186, 10.409, 9.19], [0.078, 4.769, 7.161], [1.833, 8.369, 10.611], [6.544, 9.072, 10.79], [8.828, 9.812, 0.493], [10.877, 3.933, 4.729], [5.497, 4.759, 5.28], [0.522, 6.409, 4.274], [3.337, 3.755, 1.79], [6.869, 3.914, 6.983], [8.454, 10.13, 5.366], [3.348, 1.591, 8.165], [1.501, 10.955, 6.586], [3.234, 1.086, 5.305], [4.402, 7.279, 3.613], [3.75, 8.343, 8.817], [5.513, 11.127, 0.869], [1.373, 4.946, 9.439], [5.988, 8.895, 2.217], [8.619, 7.837, 9.764], [4.351, 4.55, 10.775], [7.573, 1.25, 7.632], [10.87, 9.718, 9.773], [9.496, 9.94, 2.979], [3.01, 10.654, 9.917], [4.211, 1.789, 0.016], [5.749, 11.025, 4.572], [6.361, 2.048, 3.939], [10.215, 6.337, 8.855], [7.047, 6.639, 3.046], [5.706, 0.367, 9.287], [4.128, 8.902, 0.302], [1.639, 8.348, 4.841], [4.195, 5.637, 8.627], [10.073, 1.328, 9.559], [6.415, 8.363, 4.845], [2.063, 3.107, 10.749], [3.485, 6.441, 6.216], [7.357, 4.123, 2.581], [8.45, 1.659, 2.551], [10.642, 7.401, 10.929], [1.928, 2.154, 3.18], [1.476, 6.944, 7.893], [2.23, 10.726, 3.591], [8.546, 3.448, 9.243], [10.944, 3.621, 10.46], [0.179, 9.501, 1.163], [10.216, 0.688, 1.307], [10.383, 10.952, 7.305], [10.395, 8.308, 4.819], [6.133, 2.217, 1.305]], "Si": [[10.916, 3.476, 6.275], [3.214, 9.068, 10.138], [5.925, 7.763, 3.398], [5.525, 9.487, 0.791], [10.009, 10.288, 1.505], [3.502, 3.358, 0.259], [6.896, 11.162, 8.315], [10.983, 5.102, 3.636], [7.091, 2.559, 2.582], [8.077, 9.21, 10.402], [0.33, 8.776, 10.899], [9.648, 2.71, 10.198], [7.93, 5.352, 3.464], [9.779, 9.798, 4.542], [0.476, 5.793, 8.339], [2.915, 1.011, 3.716], [2.228, 3.758, 2.986]]}}, "run_times": ["melt and quench on the learned potential PET-MAD-S 1.6 (with VASP's single points, to correct its pressure), 6 runs (100 to 102 atoms): 5,191 to 8,632 s each on 4 vCPUs (AMD EPYC, Intel Xeon).", "r²SCAN+rVV10 relaxation in VASP, 6 runs (100 to 102 atoms): 472 to 1,963 s each on 16 vCPUs (AMD EPYC, Intel Xeon).", "r²SCAN response to a field in VASP, 4 runs (100 atoms): 874 to 2,073 s each on 16 vCPUs (AMD EPYC, Intel Xeon).", "r²SCAN+rVV10 force constants in VASP, 4 runs (100 atoms): 858 to 1,529 s each on 16 vCPUs (AMD EPYC, Intel Xeon).", "r²SCAN+rVV10 elastic constants in VASP, 6 runs (100 to 102 atoms): 1,426 to 2,261 s each on 16 vCPUs (AMD EPYC, Intel Xeon).", "HSE06 levels in VASP, 4 runs (100 atoms): 130 to 187 s each on 16 vCPUs (AMD EPYC, Intel Xeon).", "r²SCAN optical spectrum in VASP, 4 runs (100 atoms): 349 to 719 s each on 16 vCPUs (AMD EPYC, Intel Xeon).", "r²SCAN response to a field in VASP (again, by damped steps, as the Born charges had missed their sum rule), 2 runs (100 atoms): 1,639 to 2,080 s each on 16 vCPUs (AMD EPYC)."]}